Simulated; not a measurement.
{"formula": "YScCu2", "space_group": "Amm2", "property": "Bader charges", "method": {"name": "r²SCAN, with Bader's analysis of the density", "program": "our DFT code", "known_error": "In our tests on over 100 crystals, our DFT code's and VASP's mean charges of an element differed by 0.01 e in the median, and by about 0.3 e at most, in perchlorates, where our DFT code's match a calculation with all the electrons."}, "notes": ["A Bader charge is not an oxidation state: in a salt it's usually smaller, and in an alloy it also counts how the atoms share the space.", "Our own script averages the atoms' charges, and gives any maximum of the density on a bond between two like atoms of a non-metal or metalloid to those atoms.", "Electrons between the atoms, as in an electride, count as an atom's unless the density has a maximum there."], "caution": "The crystal's structure or ground state is in some doubt; see the notes after the results.", "values": {"mean_charges_e": {"Y": 1.51, "Sc": 1.46, "Cu": -1.48}, "mean_basin_volumes_Å3": {"Y": 16.8, "Sc": 13.3, "Cu": 24.2}}, "structure": {"cell": {"a": 4.367, "b": 3.561, "c": 10.085}, "sites": [["Y", "2a", 0, 0, 0], ["Sc", "2b", 0.5, 0, 0.2802], ["Cu", "2a", 0, 0, 0.7185], ["Cu", "2b", 0.5, 0, 0.5761]], "relaxed_in": "r²SCAN", "starting_structure": "a calculated one from the Alexandria database"}, "ground_state": {"method": "r²SCAN", "program": "our DFT code", "energy_above_hull_meV_per_atom": 46, "magnetic_order": "none"}, "notes_on_the_results": {"notes": ["The remaining notes are on the crystal's structure and ground state.", "Another structure of this formula, one from Alexandria in space group P4/mmm, lies 27 meV per atom below the crystal."]}, "run_times": {"this_property": ["Our DFT code, r²SCAN single point with Bader charges (4 atoms, 3,000 k-points): 95 s on 4 vCPUs (Intel Xeon)."]}}